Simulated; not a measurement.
{"formula": "URuGa", "space_group": "P-62m", "property": "electric field gradients and quadrupole couplings", "method": {"name": "r²SCAN", "program": "dft", "known_error": "In our tests on 74 crystals, none a known magnet or with a U, 83 quadrupole couplings lay typically 10% from the measured ones, but small ones can be far off, and in four salts with nearly degenerate d orbitals Fe's Mössbauer splittings were mostly 1.6 to 3 times too large."}, "notes": ["The gradients are for atoms at rest. Vzz is the tensor's principal value of largest size. A coupling is the size of eQVzz/h, for the isotope's tabulated quadrupole moment Q (Stone, IAEA, INDC(NDS)-0833, 2021). A site's number counts its element's sites in the structure's order.", "Spin–orbit coupling is left out, which can move the gradients at and beside U. In our tests it moved some heavy elements' by next to nothing, and Bi's in Bi₂Se₃ by over half.", "The gradients are those of the magnetic state, whose order, uneven filling of the orbitals or slight distortion can give a site a gradient or an asymmetry that the structure's symmetry forbids. Where it makes a site's atoms differ, the largest is given. An NQR line leaves out the hyperfine field of that order, which would split it.", "The remaining notes are on the crystal's structure and ground state.", "A partly filled 5f shell has several states in r²SCAN, and a calculation can end in one that is up to 0.1 eV per atom above the lowest, with another gap and another ranking of the magnetic orders. In our tests, r²SCAN's volumes for metals with moments on uranium ran from 4% too small to 7% too large.", "DFT can miss strong correlation in the 5f bands of uranium, so the real states at the Fermi level may be quite different.", "r²SCAN can give a metal moments that are too large, or that the real one lacks, and can choose the wrong order."], "caution": "Some of these results are doubtful; see the notes after them.", "values": {"sites": {"U": {"Vzz_1e21_V_per_m2": null}, "Ru1": {"Vzz_1e21_V_per_m2": -4.85, "asymmetry": 0.0, "isotope": "101Ru", "quadrupole_coupling_size_MHz": 53.9, "highest_NQR_line_MHz": 16.2}, "Ru2": {"Vzz_1e21_V_per_m2": 11.5, "asymmetry": 0.0, "isotope": "101Ru", "quadrupole_coupling_size_MHz": 128, "highest_NQR_line_MHz": 38.3}, "Ga": {"Vzz_1e21_V_per_m2": -5.26, "asymmetry": 0.52, "Vzz_axis": "along c", "isotope": "69Ga", "quadrupole_coupling_size_MHz": 21.8, "highest_NQR_line_MHz": 11.4}}}, "structure": {"cell": {"a": 6.858, "c": 4.047}, "sites": [["U", "3f", 0.4249, 0, 0], ["Ru", "1a", 0, 0, 0], ["Ru", "2d", "1/3", "2/3", 0.5], ["Ga", "3g", 0.7648, 0, 0.5]], "relaxed_in": "r²SCAN", "starting_structure": "a calculated one from the Materials Project"}, "ground_state": {"method": "r²SCAN", "program": "dft", "energy_above_hull_meV_per_atom": 0, "magnetic_order": "ferromagnetic"}, "notes_on_the_results": {"notes": ["In 10²¹ V/m², Vzz comes out as +27.6 (asymmetry 0.44) at U. That isn't given as a value, since the f shell may be partly filled, and this calculation can't be relied on for which of its orbitals are filled.", "By Löwdin's projections, Ga's p orbital along the axis of Vzz holds 0.76 electrons, and the two across it 0.67 each on average. These counts move charge from anions to cations, so they compare only between sites with like neighbours, and to about 0.03 electron. In our tests an imbalance of under 0.2 electron followed the gradient poorly.", "At Ru1 and Ru2, a coarser mesh of k-points may change the gradient by up to a quarter, or by 0.04 × 10²¹ V/m² where it is small.", "The remaining notes are on the crystal's structure and ground state.", "The ground state's moments on uranium are the spins alone, without the orbital moments that spin–orbit coupling brings. The real moments on uranium, and their order, may be quite different, and in many such metals they vanish."]}, "run_times": {"this_property": ["r²SCAN single point with electric field gradients, 2 runs (9 atoms, spin-polarised): 90 s (1,600 k-points) and 2.6 min (2,880 k-points) on 16 vCPUs (AMD EPYC).", "r²SCAN single point (9 atoms, 588 k-points, spin-polarised): 2.7 min on 4 vCPUs (AMD EPYC).", "Together these used 76 vCPU-minutes."]}}